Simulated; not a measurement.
{"formula": "Sr2NiO3Cl", "space_group": "P4/nmm", "property": "orbital make-up of the electronic states", "method": {"name": "r²SCAN+U (U = 2.4 eV on Ni), with Löwdin's projections of the states", "program": "our DFT code", "known_error": "In our tests on eleven compounds of Cr to Ni, VASP's U, which acts on other orbitals than our DFT code's, gave the d states 1 to 9 points more of the valence edge, in one made the lowest empty state another band's, and moved the d states' centre up by up to 0.4 eV and the anion's p down by up to 0.6 in the five where those were compared, while another choice of orbitals often changes a share by 10 to 60% of itself."}, "notes": ["Our DFT code projects the states on free atoms' orbitals, made orthogonal by Löwdin's method, and our own script averages over energy, so counts and shares are approximate.", "A shell's centre is the mean energy of the middle 80% of its filled states, over all its element's atoms, and its marks are the means around their 10% and 90% points. Its count includes its share of the bonds, so a formally empty shell has one too.", "What a shell has below the lowest energy that is counted, as in the 2s bands of N, O and F, is left out, so its count can be short.", "Energies are from the Fermi level, and states are counted down to −12 eV. A shell may have gaps between its marks, so its centre is a mean and needn't be a level. Weight in a distant band can pull a mark far out, and the centre too.", "The U lowers the filled states of the shell that it acts on and raises the empty ones, so these figures depend on its size.", "Densities of states are of both spins, and are converged to about 5%, except beside narrow peaks and in dips. Those at the Fermi level are averaged over about 0.1 eV, so beside a steep edge they take in its tail.", "The rest of the states lies in shells that aren't named, such as most elements' outer s, or in no orbital, as between the atoms. Most metals' empty p shells aren't projected on, so their neighbours' counts and shares take in part of that weight.", "The empty d shell of Sr is projected on for the shares, and not for the counts.", "The d shell of Sr is wide enough to take in part of the neighbours' states, so its weight at the Fermi level can be too high.", "The remaining notes are on the crystal's structure and ground state.", "r²SCAN+U can choose the wrong magnetic order, or give one to a crystal that really has none."], "caution": "The crystal's structure or ground state is in some doubt; see the notes after the results.", "structure": {"origin_choice": 2, "cell": {"a": 3.857, "c": 14.491}, "sites": [["Sr", "2c", 0.25, 0.25, 0.0949], ["Sr", "2c", 0.25, 0.25, 0.339], ["Ni", "2c", 0.25, 0.25, 0.7936], ["O", "2c", 0.25, 0.25, 0.9257], ["O", "4f", 0.75, 0.25, 0.2254], ["Cl", "2c", 0.25, 0.25, 0.5789]], "relaxed_in": "r²SCAN+U (U = 2.4 eV on Ni)", "starting_structure": "a calculated one from the Materials Project"}, "values": {"filled_shells": {"Ni 3d": {"electrons_per_atom": 8.1, "centre_eV": -3.49, "lower_mark_eV": -5.2, "upper_mark_eV": -0.9}, "O 2p": {"electrons_per_atom": 5.2, "centre_eV": -2.13, "lower_mark_eV": -4.8, "upper_mark_eV": -0.6}, "Cl 3p": {"electrons_per_atom": 5.7, "centre_eV": -3.07, "lower_mark_eV": -4.0, "upper_mark_eV": -2.2}}, "states_at_the_fermi_level_per_eV_per_atom": 0.19, "mean_states_per_eV_per_atom_in_ranges_from_the_fermi_level": {"−1.5 to 0 eV": 0.92, "−0.3 to 0 eV": 0.32, "0 to 0.3 eV": 0.17, "0 to 1.5 eV": 0.081}, "shares_at_the_fermi_level_percent": {"O 2p": 72, "Ni 3d": 21, "Sr 4d": 3, "Cl 3p": 1, "the rest": 4}, "states_at_the_fermi_level_per_eV_per_atom_of_its_element": {"Sr 4d": 0.016, "Ni 3d": 0.27, "O 2p": 0.31, "Cl 3p": 0.014}}, "ground_state": {"method": "r²SCAN+U", "program": "our DFT code", "energy_above_hull_meV_per_atom": 17, "magnetic_order": "ferromagnetic", "kind_of_order_is_decided_in_this_method": false}, "notes_on_the_results": {"notes": ["Within 1.5 eV of the Fermi level the density of states, per eV and atom and averaged over about 0.1 eV, is highest (1.47) at −1.15 eV. It stays above half of that from −1.53 to −0.58 eV, which reaches beyond those 1.5 eV. Within 1.5 eV of the Fermi level it is lowest (0.033) at the upper end of that range.", "The remaining notes are on the crystal's structure and ground state.", "The magnetic order is undecided, since the lowest states are too close to rank with confidence.", "The Ni ions lie on a symmetry axis and, by a rough count from the net moment, may have their d level partly filled, and no run started from a Jahn–Teller distortion that alternates from ion to ion. So r²SCAN+U could have missed a gap that needs such a distortion, or an order of the orbitals or charges.", "The electrons with a U may settle in several states, and this is the lowest that a search found in this cell.", "The crystal comes out as a metal with its U, which suits insulators: a U favours moments, and an order of charges or orbitals that would open a gap can be missed."]}, "run_times": {"this_property": ["Our DFT code, r²SCAN+U single point with density of states, 2 runs (14 atoms, 243 k-points, 1,445-point k-mesh for the density of states, spin-polarised): 36 to 41 s each on 16 vCPUs (AMD EPYC).", "Of these, the runs added for the analysis of the shells (methods run: r²SCAN+U) used 11 vCPU-minutes.", "Of these, the runs added for the analysis of the Fermi level (methods run: r²SCAN+U) used 9.6 vCPU-minutes.", "A calculation may also rest on runs that weren't added for it."]}}